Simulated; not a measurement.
{"formula": "BaSrMgCl6", "space_group": "P-31c", "property": "orbital make-up of the electronic states", "method": {"name": "r²SCAN+rVV10, with Löwdin's projections of the states", "program": "our DFT code", "known_error": "In our tests on 61 crystals, our DFT code and VASP agreed within 0.05 eV on a centre and 1 point on a share nine times in ten, but another choice of orbitals often changes a share by 10 to 60% of itself, and typically moves a centre by 0.1 eV, or by 0.3 for an early metal's d and 0.7 for a metal's p."}, "notes": ["Our DFT code projects the states on free atoms' orbitals, made orthogonal by Löwdin's method, and our own script averages over energy, so counts and shares are approximate.", "A shell's centre is the mean energy of the middle 80% of its filled states, over all its element's atoms, and its marks are the means around their 10% and 90% points. Its count includes its share of the bonds, so a formally empty shell has one too.", "Energies are from the valence-band top, and states are counted down to −17 eV. A shell may have gaps between its marks, so its centre is a mean and needn't be a level. Weight in a distant band can pull a mark far out, and the centre too.", "The shares of the highest filled and the lowest empty state are means over any states that are degenerate with them. Those within 0.3 eV can differ, since a flatter band nearby can outweigh that state.", "The rest of the states lies in shells that aren't named, such as most elements' outer s, or in no orbital, as between the atoms. At the lowest empty state it is so large that the named shells are a poor description. Most metals' empty p shells aren't projected on, so their neighbours' counts and shares take in part of that weight.", "The empty d shells of Ba and Sr are projected on for the shares, and not for the counts.", "The d shells of Ba and Sr are wide enough to take in part of the neighbours' states, so their weight in the filled states can be too high.", "These states are calculated without spin–orbit coupling, which would split Ba 5p.", "The remaining notes are on the crystal's structure and ground state.", "The gap of a halide in r²SCAN+rVV10 is typically 25 to 35% too narrow, by our tests."], "values": {"filled_shells": {"Ba 5p": {"electrons_per_atom": 6.0, "centre_eV": -10.4, "lower_mark_eV": -10.9, "upper_mark_eV": -10.4}, "Cl 3p": {"electrons_per_atom": 5.8, "centre_eV": -1.0, "lower_mark_eV": -2.1, "upper_mark_eV": -0.2}}, "shares_within_0.3_eV_of_the_valence_band_top_percent": {"Cl 3p": 97, "Sr 4d": 1, "Ba 5d": 1, "the rest": 1}, "shares_within_0.3_eV_of_the_conduction_band_bottom_percent": {"Ba 5d": 48, "Sr 4d": 17, "Cl 3p": 2, "the rest": 33}, "shares_of_the_highest_filled_state_percent": {"Cl 3p": 99, "the rest": 1}, "shares_of_the_lowest_empty_state_percent": {"Sr 4d": 4, "Ba 5d": 1, "the rest": 95}}, "structure": {"cell": {"a": 7.034, "c": 12.682}, "sites": [["Ba", "2b", 0, 0, 0], ["Sr", "2c", "1/3", "2/3", 0.25], ["Mg", "2d", "2/3", "1/3", 0.25], ["Cl", "12i", 0.0384, 0.3798, 0.6347]], "relaxed_in": "r²SCAN+rVV10", "starting_structure": "a calculated one from the Alexandria database"}, "ground_state": {"method": "r²SCAN+rVV10", "program": "our DFT code", "energy_above_hull_meV_per_atom": 82, "magnetic_order": "none"}, "notes_on_the_results": {"notes": ["The highest energy at which Ba 5p holds most of the states is −10.35 eV, and the next band begins 7.50 eV above that."]}, "run_times": {"this_property": ["Our DFT code, r²SCAN+rVV10 single point with density of states, 2 runs (18 atoms, 48 k-points, 405-point k-mesh for the density of states): 32 s each on 16 vCPUs (Intel Xeon).", "Of these, the runs added for the analysis of the shells (methods run: r²SCAN+rVV10) used 8.5 vCPU-minutes.", "Of these, the runs added for the analysis of the band edges (methods run: r²SCAN+rVV10) used 8.5 vCPU-minutes.", "A calculation may also rest on runs that weren't added for it."]}}